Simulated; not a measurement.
{"formula": "CaFeRuAs2", "space_group": "I-4m2", "property": "magnetocrystalline anisotropy and orbital moments", "method": {"name": "r²SCAN with spin–orbit coupling, in the projected form, by second variation, summed by tetrahedra", "program": "dft", "known_error": "On 20 ferromagnetic metals in our tests, given their measured structures and orders, it had the measured easy direction for 16 and the anisotropy constant within a factor of two for 10, but another order can reverse its sign. r²SCAN has no unique form for spins that can tilt. On 60 random magnets with small cells, in the DFT code but with smearing, older PAW data and coarser k-meshes, the spin–orbit part in its multicollinear form, which we trust less, differed from the projected form's by a median of 21%, and had the other sign for 6. In the projected form, second variation came within 10% of self-consistent runs for 56 of the 58 of those that had both."}, "notes": ["In the calculated order, spins are opposed in all of the Fe–Fe pairs at 3.95 Å and in none at 5.59 Å. The real crystal's pattern can be another.", "The anisotropy is for 0 K, and includes the dipolar energy. We haven't tested the orbital moments against measurements.", "The remaining notes are on the crystal's structure and ground state.", "r²SCAN puts the magnetic metals Cr, Fe and Co too low in energy beside many of their compounds, so one that has been made can seem unstable, most of all where that element is among its competing phases.", "r²SCAN can give a metal moments that are too large, or that the real one lacks, and can choose the wrong order."], "caution": "The crystal's structure or ground state is in some doubt; see the notes after the results.", "structure": {"cell": {"a": 3.952, "c": 11.835}, "sites": [["Ca", "2a", 0, 0, 0], ["Fe", "2c", 0, 0.5, 0.25], ["Ru", "2d", 0, 0.5, 0.75], ["As", "4e", 0, 0, 0.3685]], "relaxed_in": "r²SCAN", "starting_structure": "a calculated one from the Open Quantum Materials Database"}, "values": {"anisotropy_constant_MJ_per_m3": 0.49, "anisotropy_energy_meV_per_magnetic_atom": 0.28, "easy_axis": "[1 −1 0]", "hard_axis": "c", "direction_is_clear_of_the_k_point_error": true, "orbital_moments_μB": {"spins along [1 −1 0]": {"Fe": 0.07, "Ru": 0.015}, "spins along [110]": {"Fe": 0.073, "Ru": 0.0}}}, "ground_state": {"method": "r²SCAN", "program": "dft", "energy_above_hull_meV_per_atom": 87, "magnetic_order": "antiferromagnetic"}, "notes_on_the_results": {"notes": ["Spin–orbit coupling is added to the collinear state by second variation. In r²SCAN the spin moments within atomic spheres are Fe ±2.77, Ru ±0.12 μB.", "The easiest direction is [1 −1 0]. Spins along [110] cost 0.282 meV per magnetic atom more, and along c, the hardest, 0.483. The barrier between the first two is K = 0.49 MJ/m³, to within about 0.04 from the k-points and how they are summed. The order has less symmetry than the crystal, and this is for the domain whose spins are reversed by the shortest step along [1 −1 1] and kept by that along [111].", "In meV per magnetic atom, the energy along [110] less that along [1 −1 0] is made of +0.273 from spin–orbit coupling in second variation with smearing, +0.000 from removing the smearing and +0.008 from the dipolar fields between the atoms (without a sample's shape). Half the change in each element's spin–orbit energy is Ca +0.002, Fe −0.032, Ru +0.200, As +0.084. That splits what two elements cause together equally between them, and would add up to the first part if second order were exact.", "Orbital moments are means over a site's atoms, projected on orthogonalised (Löwdin) atomic orbitals, in second variation, and positive where parallel to the atom's spin.", "The dipolar part is summed over the spin density of the run without spin–orbit coupling. It leaves out each atom's field on itself, taking an atom to be all the points that lie nearest to it.", "In its projected form, r²SCAN sees the spin density only along the direction that is being tested, so a tilt of the spins away from that direction has no exchange field.", "The finest k-mesh has 2,048 points. The directions' energies are summed on it by tetrahedra, which have no smearing but converge more slowly with the k-mesh. The density, the spin and orbital moments and the elements' shares have a Gaussian smearing of 0.1 eV. The PAW data and the cutoff, of 561 eV, are the defaults of the DFT code.", "The remaining notes are on the crystal's structure and ground state.", "In its magnetic order, a distortion strains the crystal by up to 0.3%, which is averaged out in the structure that is given."]}, "run_times": {"this_property": ["r²SCAN single point (10 atoms, 256 k-points, spin-polarised): 31 s on 8 vCPUs (Intel Xeon).", "NumPy and SciPy, dipolar sum over the spin density: 4 s on 8 vCPUs (Intel Xeon).", "r²SCAN single point with force-theorem magnetic anisotropy, continued from the converged state, 2 runs (10 atoms, 256 k-points, spin-polarised): 2.5 min and 7.8 min (2,048-point k-mesh for the non-self-consistent bands) on 8 vCPUs (Intel Xeon).", "Together these used 87 vCPU-minutes."]}}